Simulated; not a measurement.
{"formula": "Y2MgGeO6", "space_group": "R-3", "property": "band gap", "method": {"name": "HSE06, without phonons or spin–orbit coupling, but for the values that name the coupling", "program": "dft"}, "structure": {"cell": {"a": 5.422, "c": 12.884}, "sites": [["Y", "6c", 0, 0, 0.2582], ["Mg", "3a", 0, 0, 0], ["Ge", "3b", 0, 0, 0.5], ["O", "18f", 0.0208, 0.4204, 0.2502]], "relaxed_in": "r²SCAN", "starting_structure": "a calculated one from the Alexandria database"}, "values": {"band_gap_eV": 6.76, "gap_type": "direct", "valence_top_at": "Γ", "conduction_bottom_at": "Γ", "least_direct_gap_eV": 6.76, "band_gap_with_spin_orbit_eV": 6.76}, "ground_state": {"method": "r²SCAN", "program": "dft", "energy_above_hull_meV_per_atom": 52, "band_gap_eV": 5.78, "magnetic_order": "none"}, "notes_on_the_results": {"notes": ["Spin–orbit coupling doesn't change the gap in r²SCAN on this structure, and so is taken not to change HSE06's.", "The remaining notes are on the crystal's structure and ground state.", "The crystal lies 52 meV per atom above another structure of this formula, one from our own calculations in space group P2_1/c."], "on_the_method": {"known_error": "In our tests on 19 crystals other than halides to which it gave over 6 eV, HSE06 missed the measured gap, mostly an edge of absorption, by 0.65 eV on average, and was usually too narrow."}}, "run_times": {"this_property": ["HSE06 single point (10 atoms, 4×4×4 k-mesh): 7 s on 16 vCPUs (AMD EPYC).", "r²SCAN+SOC single point with band energies (10 atoms, 98 k-points, with a search for the band edges over many further k-points): 7 s on 16 vCPUs (AMD EPYC).", "Together these used 3.7 vCPU-minutes.", "Of these, the runs added for a study of the band edges with spin–orbit coupling (methods run: r²SCAN+SOC) used 1.9 vCPU-minutes.", "A calculation may also rest on runs that weren't added for it."]}}